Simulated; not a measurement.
{"formula": "La6Sn2AsTe3", "space_group": "C2/m", "property": "Mössbauer parameters", "of": {"nucleus": "119Sn"}, "method": {"name": "r²SCAN+rVV10", "program": "dft", "known_error": "In our tests its isomer shifts missed 27 measured ones by 0.12 mm/s on average, and its splittings were typically a quarter off, and too large for tin(II)."}, "notes": ["The parameters are for atoms at rest. Velocities are for the γ ray of 23.87 keV. The splitting has the sign of eQVzz, for the excited level's tabulated quadrupole moment Q of −132 mb (Stone, IAEA, INDC(NDS)-0833, 2021).", "The isomer shift is against CaSnO₃ or SnO₂, from the density at the nucleus by a straight line that is fitted to the measured shifts of 27 sites. How well it ranks similar crystals hasn't been tested.", "Spin–orbit coupling is left out, which can move the gradients at and beside Sn and Te. In our tests it moved some heavy elements' by next to nothing, and Bi's in Bi₂Se₃ by over half."], "structure": {"cell": {"a": 19.964, "b": 4.561, "c": 9.178, "beta": 103.6}, "sites": [["La", "4i", 0.16, 0, 0.0864], ["La", "4i", 0.1687, 0, 0.5771], ["La", "4i", 0.4978, 0, 0.7668], ["Sn", "4i", 0.3347, 0, 0.6693], ["As", "2a", 0, 0, 0], ["Te", "2c", 0, 0, 0.5], ["Te", "4i", 0.3327, 0, 0.1659]], "relaxed_in": "r²SCAN+rVV10", "starting_structure": "a calculated one from the Alexandria database"}, "values": {"sites": {"Sn": {"isomer_shift_mm_per_s": 1.99, "quadrupole_splitting_mm_per_s": -0.13, "Vzz_1e21_V_per_m2": 1.54, "asymmetry": 0.09, "Vzz_axis": "at 59° to its shortest bond (to La)"}}}, "ground_state": {"method": "r²SCAN+rVV10", "program": "dft", "energy_above_hull_meV_per_atom": 13, "magnetic_order": "none"}, "notes_on_the_results": {"notes": ["By Löwdin's projections, Sn's valence shell holds 1.39 s and 3.24 p electrons, of which the p orbital along the axis of Vzz holds 1.09 electrons, and the two across it 1.07 each on average. These counts move charge from anions to cations, so they compare only between sites with like neighbours, and to about 0.03 electron. In our tests an imbalance of under 0.2 electron followed the gradient poorly. In a few test crystals an s electron was worth about +3.6 mm/s of shift, and a p electron −0.4."]}, "run_times": {"this_property": ["r²SCAN+rVV10 single point with electric field gradients, 2 runs (12 atoms): 25 s (240 k-points) and 39 s (525 k-points) on 16 vCPUs (AMD EPYC).", "r²SCAN+rVV10 single point (12 atoms, 240 k-points): 37 s on 16 vCPUs (AMD EPYC).", "Together these used 27 vCPU-minutes."]}}